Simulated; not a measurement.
{"formula": "CaMn3Br8", "space_group": "R-3m", "property": "a calculation that gave no result", "of": {"calculation": "magnetocrystalline anisotropy", "settings": {"functional": "r2SCAN", "self-consistent": false}}, "method": {"name": "magnetocrystalline anisotropy, for the crystal as relaxed in r²SCAN+U+rVV10 (U = 1.7 eV on Mn)", "program": "dft"}, "notes": ["The remaining notes are on the crystal's structure and ground state.", "In our tests on five chlorides and bromides, the gap in r²SCAN with a U was up to 1.5 eV too narrow.", "r²SCAN+U+rVV10 can choose the wrong magnetic order, or give one to a crystal that really has none."], "structure": {"cell": {"a": 7.894, "c": 18.83}, "sites": [["Ca", "3a", 0, 0, 0], ["Mn", "9e", 0.5, 0, 0], ["Br", "6c", 0, 0, 0.2534], ["Br", "18h", 0.1584, 0.8416, 0.5849]], "relaxed_in": "r²SCAN+U+rVV10 (U = 1.7 eV on Mn)", "starting_structure": "a guess, made by putting other elements into another crystal's structure, and relaxing or resizing it with learned potentials"}, "ground_state": {"method": "r²SCAN+U+rVV10", "program": "dft", "energy_above_hull_meV_per_atom": 12, "magnetic_order": "antiferromagnetic"}, "notes_on_the_results": {"notes": ["The anisotropy is not settled, since the spins' response to spin–orbit coupling comes out unstable. An unstable response may be the method's fault, or the calculated collinear order may be no minimum.", "The remaining notes are on the crystal's structure and ground state.", "The crystal's relaxation began in space group C2/m with 12 atoms in the primitive cell, and ended within 0.03 Å of the higher symmetry of space group R-3m."]}, "run_times": {"this_calculation": ["r²SCAN single point with force-theorem magnetic anisotropy, stopped by an error, 3 runs (24 atoms, 15 k-points, spin-polarised): 75 s to 2.0 min each on 16 vCPUs (Intel Xeon), summing to 5.0 min."]}}